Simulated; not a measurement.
{"formula": "RbK2Cu2Cl7", "space_group": "I4/mmm", "property": "relaxed structure and formation energy", "method": {"name": "r²SCAN+rVV10", "program": "dft"}, "notes": ["A learned potential took the relaxation's first steps, and DFT finished it. No distortion of lower symmetry was looked for, except any that an order of spins or orbitals brings, so the crystal may be unstable against one.", "The hull is built from a list of measured and predicted phases of these elements, in the same method. Most of those were relaxed by a learned potential and then loosely by DFT, which in a few left the potential's cell as it was.", "In our tests the cohesive energies of 22 transition metals missed by 0.4 eV per atom on average, and a compound carries its elements' errors in proportion.", "The states at the Fermi level are averaged over about 0.1 eV.", "A label such as Cl1 counts that element's sites, in the structure's order.", "The formation energy is relative to bcc Rb, bcc K, fcc Cu and Cl₂ molecules.", "Our list of phases has no other structure of this formula, so none was compared.", "Without a U, r²SCAN+rVV10 can turn an insulating oxide or halide with moments into a metal.", "r²SCAN+rVV10 can give a metal moments that are too large, or that the real one lacks, and can choose the wrong order."], "structure": {"cell": {"a": 4.822, "c": 24.634}, "sites": [["Rb", "2a", 0, 0, 0], ["K", "4e", 0, 0, 0.1808], ["Cu", "4e", 0, 0, 0.4021], ["Cl", "2b", 0, 0, 0.5], ["Cl", "4e", 0, 0, 0.3062], ["Cl", "8g", 0, 0.5, 0.0958]], "relaxed_in": "r²SCAN+rVV10", "before_relaxation": {"source": "a calculated one from the Alexandria database", "space_group": "I4/mmm", "cell": {"a": 4.909, "c": 25.134}, "sites": [["Rb", "2a", 0, 0, 0], ["K", "4e", 0, 0, 0.181], ["Cu", "4e", 0, 0, 0.4026], ["Cl", "2b", 0, 0, 0.5], ["Cl", "4e", 0, 0, 0.3073], ["Cl", "8g", 0, 0.5, 0.0954]]}}, "values": {"formation_energy_eV_per_atom": -1.566, "energy_above_hull_meV_per_atom": 14, "cohesive_energy_eV_per_atom": 3.24, "band_gap_eV": 0.0, "states_at_fermi_level_per_eV_per_atom": 0.2, "unenhanced_sommerfeld_coefficient_mJ_per_K2_per_mol_of_atoms": 0.47, "density_g_per_cm3": 3.12, "volume_Å3_per_atom": 23.87, "magnetic_order": "antiferromagnetic", "kind_of_order_is_decided_in_this_method": true, "net_moment_μB_per_formula_unit": 0.0, "dimensions_of_bonding": 3, "is_polar": false, "nearest_neighbours_Å": {"Cu–Cl": 2.36, "K–Cl": 3.09, "Rb–Cl": 3.37}, "neighbours": {"Rb": "12 Cl (8 at 3.37 and 4 at 3.41 Å) [RbCl₁₂ cuboctahedron]", "K": "9 Cl (1 at 3.09, 4 at 3.19 and 4 at 3.43 Å)", "Cu": "6 Cl (1 at 2.36 and 5 at 2.41 Å) [CuCl₆ octahedron]", "Cl1": "2 Cu at 2.41 Å (180° apart) and 4 Rb at 3.41 Å", "Cl2": "1 Cu at 2.36 Å and 5 K (1 at 3.09 and 4 at 3.43 Å)", "Cl3": "2 Cu at 2.41 Å (178° apart), 2 K at 3.19 Å and 2 Rb at 3.37 Å"}, "shortest_distances_of_other_pairs_Å": {"K–Cu": 3.98}, "lowest_mixture_of_other_formulas": [{"formula": "KCuCl3", "space_group": "P2_1/c", "share_of_atoms": 0.417, "formation_energy_eV_per_atom": -1.425, "structure_is_from": "the Materials Project"}, {"formula": "RbCuCl3", "space_group": "I4/mcm", "share_of_atoms": 0.417, "formation_energy_eV_per_atom": -1.451, "structure_is_from": "the Materials Project"}, {"formula": "KCl", "space_group": "Fm-3m", "share_of_atoms": 0.167, "formation_energy_eV_per_atom": -2.288, "structure_is_from": "the Materials Project"}], "energy_above_that_mixture_meV_per_atom": 14}, "notes_on_the_results": {"notes": ["Through its 6 Cl, Cu shares corners with 5 Cu (Cu–Cl–Cu 178 to 180°). That count leaves out Rb and K."], "on_the_method": {"known_error": "On compounds with a large volume per atom in our tests, it missed measured formation enthalpies by 0.06 eV per atom and volumes by 1.7% on average. Its competing phases and elements may have used any of our builds. Put on one zero, their energies agreed within 0.13 meV per atom in nine of ten, but about one magnetic run in fifty ended in another state."}}, "run_times": {"relaxation_and_ground_state": ["The learned potential PET-MAD, first guess at the structure, which DFT may not use (12 atoms): 8 s on 4 vCPUs (AMD EPYC).", "r²SCAN+rVV10 single point, 8 runs (12 atoms): from 8 s (100 k-points, light settings) to 28 s (324 k-points) on 4 vCPUs (Intel Xeon), summing to 2.4 min.", "r²SCAN+rVV10 single point, 7 runs (spin-polarised): from 12 s (24 atoms, 50 k-points, light settings) to 63 s (24 atoms, 100 k-points, light settings) on 16 vCPUs (Intel Xeon), summing to 2.9 min.", "r²SCAN+rVV10 relaxation, 7 runs (12 atoms, spin-polarised): from 11 s (128 k-points, 5 steps) to 44 s (324 k-points, 6 steps) on 16 vCPUs, summing to 2.5 min.", "r²SCAN+rVV10 single point with band energies (12 atoms, 324 k-points, bands at 87 k-points, spin-polarised): 38 s on 16 vCPUs (Intel Xeon).", "Together these used 1.8 vCPU-hours."]}}